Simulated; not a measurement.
{"material": "amorphous SiO₂/largely crystalline HfO₂ with an oxide layer of 75% Sr and 25% Mg", "family": "dipole layers between amorphous silica and largely crystalline hafnia", "design": {"dopant": "Mg", "codopant": "Sr", "share": 75}, "added_cations_1e14_per_cm2": {"Mg": 1.81, "Sr": 5.44}, "method": "Learned potentials made this structure. NEP89 quenched the two films, and PET-MAD relaxed them, and then, with every mass set to 25 u, melted the middle of the stack at 5000 K, held it at 3200 K for 4.5 ps, cooled it to 1400 K in 9 ps and then to 100 K, and relaxed it. r²SCAN at 500 eV (PAW, Γ point, dipole correction) then relaxed it for up to 12 steps, towards 0.12 eV/Å. Atoms tagged 0 stayed where the potentials put them, and those tagged 2 moved as one body. The undoped stacks' and crystalline oxides' values were calculated beforehand in the DFT code, with the same PAW files. A threshold shift is the vacuum step of a blank, which is the same stack with a layer of HfO₂, less this stack's.", "check_against_measurements": "This method missed its check: for six elements, differences between mean shifts were 0.32 V off, where 0.25 was allowed and predicting no change gives 0.44. That supports a large change's direction, and not its size. The other quantities are unchecked. Measured with Sr alone, in other stacks: the most negative of five caps of unknown dose (Kirsch et al., Applied Physics Letters, 2008), whose shifts were 0.25 to 0.6 V in size (Sivasubramani et al., VLSI Symposium 2007).", "limits": "There is no silicon channel, gate metal or fixed charge, and the layer was put at the interface by hand. The potentials have no explicit long-range electrostatics. PET-MAD's energies favour large dipoles more than r²SCAN's do, so it probably exaggerates differences between layers. The slab's free faces can set its gap. The melt's height is fixed by an assumed volume for each oxide, which the added thickness mostly repeats.", "note": "This is one small glass. Its step scatters from glass to glass by 0.6 to 1.2 V, depending on the layer, so only the mean of many is a prediction. A state's shares are as the DFT code divides it among the atoms, and another division would give other shares.", "zero_of_the_shifts": "The blank only adds HfO₂ to HfO₂, which should shift nothing, yet its vacuum step lies 0.26 ± 0.05 V from that of the stack with no layer, for an unknown cause. So the zero of these shifts is unsure by about that much, and those from the blank were mostly more negative than the measured ones.", "threshold_shift_of_all_cells_V": {"mean": -1.016, "standard_error": 0.078, "cells": 127, "mean_from_the_stack_with_no_layer": -0.744}, "r2SCAN": {"vacuum_step_hafnia_less_silica_eV": -2.069, "slab_gap_eV": 3.16, "highest_filled_state_shares": {"Si": 0.05, "O": 0.95, "Hf": 0.0, "Sr": 0.01, "Mg": 0.0}, "lowest_empty_state_shares": {"Si": 0.0, "O": 0.4, "Hf": 0.6, "Sr": 0.0, "Mg": 0.0}, "threshold_shift_V": 0.285, "largest_force_left_eV_per_angstrom": 0.102, "dopants": {"Mg": {"effective_coordination_number": 3.18, "oxygen_bond_angstrom": 1.971, "share_of_its_oxygens_on_Si": 1.0, "share_of_its_oxygens_on_Hf": 0.0}, "Sr": {"effective_coordination_number": 5.59, "oxygen_bond_angstrom": 2.587, "share_of_its_oxygens_on_Si": 0.55, "share_of_its_oxygens_on_Hf": 0.65}}, "Si_O_Si_bridges": 40, "oxygens_on_one_Si": 16, "O_O_bonds": 0}, "structure_from_the_learned_potentials": {"cell_angstrom": [10.5, 10.5, 29.0], "elements": "Si Si Si O O Si O Si O O O O O Si O Si O Si O O O Si O O Si O O O O O Si Si Si O Si Si O Si O O O O Si O Si O O O O O Si Si O O O Si Si O O O Si O O Si O O O O O O O O O O Hf O Hf Hf Hf O O Hf O O O O O O Hf Hf O Hf Hf O O Hf Hf O O Hf Hf Hf O O O Hf O Hf O Hf Hf O O O O O Hf O O Hf O O O O O O O O O O Hf O O O O O Hf O O Hf O O O Hf O O O O Sr O Mg O O Sr Mg Sr Sr O Sr Sr", "tags": "0111111110000101010111011111001000110011111001111100000000010000100101112111222211211221122121221212212121112212111211221111212112112221212222211111111111111111", "positions_angstrom": [[6.223, 4.49, 6.651], [9.125, 2.108, 10.761], [7.648, 8.848, 11.989], [0.547, 0.674, 13.407], [1.231, 6.241, 13.849], [2.543, 5.596, 9.79], [1.178, 4.897, 9.216], [10.05, 9.915, 13.716], [5.093, 7.793, 10.85], [4.187, 0.811, 6.0], [7.568, 8.087, 6.102], [6.368, 3.982, 8.179], [7.666, 4.291, 5.903], [2.752, 4.018, 12.437], [9.73, 7.758, 7.583], [1.553, 7.717, 13.23], [4.166, 2.169, 8.195], [4.642, 2.27, 11.464], [9.373, 4.705, 7.838], [10.471, 1.324, 10.699], [3.091, 8.054, 13.519], [0.487, 4.848, 14.116], [4.89, 8.663, 6.456], [9.089, 9.443, 12.48], [6.662, 4.786, 16.64], [6.455, 5.627, 10.095], [6.664, 8.524, 13.196], [2.995, 2.529, 11.682], [3.679, 10.112, 8.294], [10.27, 10.38, 7.311], [7.425, 0.068, 9.479], [9.988, 9.17, 8.325], [6.169, 7.696, 6.911], [6.127, 0.39, 8.476], [6.361, 7.279, 10.091], [5.473, 4.512, 9.443], [9.416, 6.224, 5.554], [9.2, 7.764, 6.049], [2.436, 9.792, 10.994], [3.953, 5.046, 9.121], [1.027, 7.795, 11.656], [6.569, 6.326, 17.177], [1.752, 8.502, 10.316], [8.571, 9.499, 9.002], [10.389, 3.931, 8.85], [4.128, 4.252, 13.211], [8.06, 1.54, 9.682], [9.519, 3.692, 10.195], [2.511, 7.198, 9.652], [6.979, 10.017, 10.97], [9.216, 4.729, 6.207], [3.746, 9.859, 6.674], [6.428, 7.874, 8.535], [5.076, 3.48, 6.046], [2.205, 9.547, 6.134], [0.645, 10.102, 5.978], [0.906, 2.618, 6.308], [0.977, 9.071, 8.945], [0.717, 1.18, 5.506], [8.399, 2.625, 12.109], [3.995, 2.358, 6.575], [5.842, 6.102, 6.613], [2.51, 2.918, 6.182], [4.596, 0.791, 8.957], [4.539, 0.926, 10.542], [0.59, 2.769, 7.928], [10.373, 3.712, 5.632], [0.601, 4.392, 15.689], [10.183, 8.895, 5.283], [0.554, 8.683, 14.13], [5.378, 1.868, 12.806], [5.377, 3.379, 10.59], [9.62, 4.616, 21.895], [4.627, 8.319, 19.268], [4.93, 2.876, 14.577], [3.293, 10.147, 17.366], [0.871, 0.481, 22.188], [6.12, 8.39, 23.285], [2.616, 3.143, 23.287], [6.12, 9.864, 21.896], [4.241, 2.856, 19.78], [9.7, 1.022, 19.374], [6.12, 1.891, 21.702], [1.346, 0.455, 19.893], [5.874, 3.906, 17.82], [4.368, 1.846, 23.66], [0.87, 1.852, 23.66], [4.356, 0.27, 20.12], [6.17, 9.91, 19.652], [9.62, 3.145, 23.288], [2.621, 9.866, 21.902], [10.168, 7.848, 19.545], [6.117, 3.142, 23.287], [7.412, 5.507, 19.982], [0.87, 7.1, 23.661], [9.623, 8.394, 23.289], [6.134, 6.805, 19.119], [2.62, 1.894, 21.702], [9.522, 6.934, 18.059], [4.37, 0.48, 22.187], [4.368, 5.728, 22.181], [2.238, 4.276, 16.872], [6.123, 7.14, 21.698], [1.686, 8.132, 19.139], [7.866, 1.847, 23.658], [7.34, 2.194, 17.504], [6.229, 0.459, 17.955], [2.242, 2.462, 19.506], [7.871, 7.097, 23.654], [0.869, 5.733, 22.184], [5.928, 3.689, 19.926], [0.866, 4.294, 23.714], [9.14, 1.45, 17.49], [0.238, 2.726, 19.547], [2.144, 4.386, 18.934], [4.368, 4.288, 23.708], [2.658, 6.283, 19.31], [0.748, 6.049, 20.121], [9.626, 1.896, 21.704], [2.621, 8.392, 23.287], [2.123, 2.268, 17.523], [3.63, 3.704, 15.752], [8.097, 3.977, 16.683], [7.637, 2.77, 19.398], [7.868, 4.289, 23.71], [5.77, 8.959, 15.841], [9.622, 9.866, 21.901], [7.327, 8.358, 19.18], [6.378, 1.788, 15.69], [6.119, 4.613, 21.895], [2.92, 9.668, 19.209], [9.884, 9.627, 18.701], [4.371, 7.095, 23.654], [2.619, 7.143, 21.7], [9.631, 7.146, 21.701], [2.552, 5.178, 11.358], [7.869, 5.728, 22.183], [7.885, 0.334, 20.154], [2.617, 4.616, 21.899], [7.87, 0.478, 22.187], [4.372, 9.536, 23.712], [7.868, 9.538, 23.713], [0.872, 9.542, 23.717], [4.999, 0.1, 16.297], [6.1, 4.627, 15.135], [9.492, 4.742, 13.547], [1.42, 3.736, 13.307], [4.579, 5.634, 19.996], [1.613, 0.642, 15.768], [7.783, 7.562, 10.954], [8.668, 4.572, 11.824], [2.897, 6.155, 17.37], [9.238, 10.355, 15.039], [4.571, 9.572, 12.252], [1.489, 0.88, 11.664], [9.504, 4.612, 18.841], [8.324, 8.781, 16.747], [3.904, 1.055, 14.929], [5.125, 7.002, 14.44], [8.783, 2.325, 14.431]]}, "structure_after_r2SCAN": {"cell_angstrom": [10.5, 10.5, 29.0], "elements": "Si Si Si O O Si O Si O O O O O Si O Si O Si O O O Si O O Si O O O O O Si Si Si O Si Si O Si O O O O Si O Si O O O O O Si Si O O O Si Si O O O Si O O Si O O O O O O O O O O Hf O Hf Hf Hf O O Hf O O O O O O Hf Hf O Hf Hf O O Hf Hf O O Hf Hf Hf O O O Hf O Hf O Hf Hf O O O O O Hf O O Hf O O O O O O O O O O Hf O O O O O Hf O O Hf O O O Hf O O O O Sr O Mg O O Sr Mg Sr Sr O Sr Sr", "tags": "0111111110000101010111011111001000110011111001111100000000010000100101112111222211211221122121221212212121112212111211221111212112112221212222211111111111111111", "positions_angstrom": [[6.223, 4.49, 6.651], [9.106, 2.114, 10.738], [7.634, 8.829, 11.939], [0.377, 0.762, 13.347], [1.035, 6.277, 13.857], [2.553, 5.626, 9.728], [1.18, 4.904, 9.204], [9.977, 9.928, 13.632], [5.105, 7.746, 10.888], [4.187, 0.811, 6.0], [7.568, 8.087, 6.102], [6.368, 3.982, 8.179], [7.666, 4.291, 5.903], [2.608, 4.043, 12.353], [9.73, 7.758, 7.583], [1.491, 7.69, 13.162], [4.166, 2.169, 8.195], [4.553, 2.282, 11.418], [9.373, 4.705, 7.838], [10.446, 1.325, 10.634], [3.048, 7.93, 13.42], [0.252, 4.876, 13.936], [4.89, 8.663, 6.456], [9.09, 9.413, 12.378], [6.337, 4.65, 16.616], [6.46, 5.599, 10.118], [6.688, 8.494, 13.172], [2.91, 2.554, 11.62], [3.679, 10.112, 8.294], [10.27, 10.38, 7.311], [7.426, 0.072, 9.468], [9.988, 9.17, 8.325], [6.169, 7.696, 6.911], [6.127, 0.39, 8.476], [6.358, 7.263, 10.08], [5.454, 4.517, 9.42], [9.416, 6.224, 5.554], [9.2, 7.764, 6.049], [2.4, 9.771, 11.032], [3.963, 5.078, 9.047], [0.983, 7.737, 11.588], [6.233, 6.19, 17.12], [1.743, 8.492, 10.3], [8.571, 9.499, 9.002], [10.389, 3.931, 8.85], [3.878, 4.237, 13.301], [8.032, 1.553, 9.662], [9.498, 3.694, 10.178], [2.533, 7.227, 9.599], [6.953, 10.007, 10.948], [9.216, 4.729, 6.207], [3.746, 9.859, 6.674], [6.428, 7.874, 8.535], [5.076, 3.48, 6.046], [2.205, 9.547, 6.134], [0.645, 10.102, 5.978], [0.906, 2.618, 6.308], [0.977, 9.071, 8.945], [0.717, 1.18, 5.506], [8.352, 2.618, 12.075], [3.995, 2.358, 6.575], [5.842, 6.102, 6.613], [2.51, 2.918, 6.182], [4.596, 0.791, 8.957], [4.494, 0.92, 10.536], [0.59, 2.769, 7.928], [10.373, 3.712, 5.632], [0.324, 4.218, 15.452], [10.183, 8.895, 5.283], [0.598, 8.787, 14.02], [5.267, 1.893, 12.775], [5.31, 3.405, 10.584], [9.168, 4.457, 21.83], [4.214, 8.161, 19.172], [4.664, 2.736, 14.548], [2.998, 9.964, 17.238], [0.419, 0.322, 22.123], [5.668, 8.231, 23.22], [2.164, 2.984, 23.222], [5.668, 9.705, 21.831], [3.801, 2.725, 19.684], [9.282, 0.833, 19.318], [5.667, 1.732, 21.638], [0.94, 0.268, 19.79], [5.506, 3.775, 17.762], [3.916, 1.688, 23.595], [0.418, 1.693, 23.596], [3.908, 0.094, 20.051], [5.743, 9.748, 19.581], [9.167, 2.986, 23.223], [2.169, 9.707, 21.837], [9.766, 7.675, 19.468], [5.664, 2.983, 23.222], [6.977, 5.353, 19.932], [0.418, 6.941, 23.596], [9.171, 8.235, 23.224], [5.72, 6.652, 19.037], [2.168, 1.735, 21.637], [9.124, 6.766, 17.988], [3.917, 0.321, 22.122], [3.915, 5.569, 22.116], [1.862, 4.073, 16.772], [5.671, 6.981, 21.633], [1.287, 7.944, 19.018], [7.413, 1.688, 23.594], [6.95, 2.036, 17.464], [5.816, 0.316, 17.901], [1.803, 2.286, 19.432], [7.418, 6.938, 23.589], [0.417, 5.574, 22.12], [5.5, 3.532, 19.867], [0.414, 4.135, 23.649], [8.731, 1.278, 17.452], [-0.197, 2.539, 19.533], [1.652, 4.211, 18.837], [3.916, 4.129, 23.644], [2.233, 6.081, 19.209], [0.314, 5.889, 20.066], [9.174, 1.737, 21.639], [2.168, 8.233, 23.222], [1.652, 2.081, 17.463], [3.273, 3.351, 15.756], [7.768, 3.837, 16.682], [7.21, 2.599, 19.369], [7.416, 4.13, 23.645], [5.552, 8.788, 15.73], [9.17, 9.707, 21.836], [6.905, 8.194, 19.135], [6.064, 1.621, 15.648], [5.667, 4.454, 21.83], [2.536, 9.482, 19.062], [9.463, 9.446, 18.633], [3.919, 6.936, 23.589], [2.166, 6.984, 21.636], [9.178, 6.987, 21.636], [2.621, 5.235, 11.297], [7.416, 5.569, 22.118], [7.451, 0.162, 20.094], [2.164, 4.457, 21.834], [7.417, 0.319, 22.123], [3.92, 9.378, 23.647], [7.416, 9.379, 23.648], [0.42, 9.383, 23.652], [4.722, -0.099, 16.169], [5.802, 4.461, 15.111], [9.242, 4.871, 13.407], [1.152, 3.827, 13.017], [4.143, 5.486, 19.929], [1.411, 0.507, 15.64], [7.784, 7.547, 10.911], [8.454, 4.591, 11.671], [2.532, 5.933, 17.288], [9.154, 10.278, 14.974], [4.549, 9.574, 12.281], [1.429, 0.878, 11.641], [9.099, 4.44, 18.842], [8.041, 8.654, 16.589], [3.692, 0.811, 14.72], [5.038, 6.802, 14.169], [8.708, 2.342, 14.413]]}, "run_times": ["melt and quench of 2 cells with the learned potential PET-MAD, 64 runs (160 atoms): 2,063 to 6,401 s each on 4 vCPUs (AMD EPYC, Intel Xeon).", "r²SCAN relaxation, 127 runs (160 atoms): 87 to 799 s each on 16 vCPUs (AMD EPYC, Intel Xeon).", "HSE06 single point, 4 runs (160 atoms): 402 to 529 s each on 16 vCPUs (AMD EPYC)."]}